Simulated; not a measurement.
{"formula": "NH6PO4", "space_group": "I-42d", "property": "Raman spectrum", "method": {"name": "harmonic modes at Γ, from force constants, Born charges and Raman tensors by perturbation theory in r²SCAN, with Placzek's formula for a powder's areas at 532 nm and 300 K, off resonance", "program": "The DFT code, with our own scripts for the modes, their symmetries and their areas", "known_error": "In our tests on 40 insulators, half of 110 measured Raman lines were met within 1.4%, and nine in ten within 7%; none of those crystals had an imaginary mode at Γ."}, "notes": ["Strongest means of largest area. Widths aren't calculated, and a narrow line may stand taller.", "A mode whose frequency is imaginary or zero has no Raman strength.", "Only a few kinds of bond are examined in naming a mode's motion, so it may also stretch others.", "A negative frequency is an imaginary one.", "Stability away from Γ wasn't calculated.", "The remaining notes are on the crystal's structure and ground state.", "The gap in r²SCAN is typically 20 to 30% too narrow, by our tests."], "caution": "Some of these results are doubtful; see the notes after them.", "structure": {"cell": {"a": 7.371, "c": 7.633}, "sites": [["N", "4a", 0, 0, 0], ["H", "8d", 0.3551, 0.25, 0.125], ["H", "16e", 0.0185, 0.6136, 0.3264], ["P", "4b", 0, 0, 0.5], ["O", "16e", 0.0881, 0.6493, 0.8632]], "relaxed_in": "r²SCAN", "starting_structure": "a calculated one from the Materials Project"}, "values": {"lines_allowed_by_symmetry": 43, "strongest_line_cm-1": null, "strongest_line_percent_of_area": null, "strongest_line_efficiency_1e-9_per_cm_per_sr": null, "total_efficiency_1e-9_per_cm_per_sr": null, "lines": [{"frequency_cm-1": -744, "symmetry": "B2", "area_percent_of_strongest": null, "kinetic_energy_and_motion": "H 71%, P 20%; stretches O–H antisymmetrically"}, {"frequency_cm-1": -711, "symmetry": "E", "area_percent_of_strongest": null, "kinetic_energy_and_motion": "H 70%, P 19%; stretches O–H antisymmetrically"}, {"frequency_cm-1": 68, "symmetry": "E", "area_percent_of_strongest": null, "kinetic_energy_and_motion": "O 89%; shifts HO₂ groups"}, {"frequency_cm-1": 114, "symmetry": "B1", "area_percent_of_strongest": null, "kinetic_energy_and_motion": "O 65%, P 29%; turns HO₂ groups"}, {"frequency_cm-1": 147, "symmetry": "E", "area_percent_of_strongest": null, "kinetic_energy_and_motion": "O 57%, N 26%"}, {"frequency_cm-1": 179, "symmetry": "B1", "area_percent_of_strongest": null, "kinetic_energy_and_motion": "N 74%, H 19%; shifts NH₄ groups"}, {"frequency_cm-1": 184, "symmetry": "E", "area_percent_of_strongest": null, "kinetic_energy_and_motion": "N 57%, H 24%, O 15%; shifts NH₄ groups"}, {"frequency_cm-1": 188, "symmetry": "B2", "area_percent_of_strongest": null, "kinetic_energy_and_motion": "N 65%, H 17%, O 16%; shifts NH₄ groups"}, {"frequency_cm-1": 206, "symmetry": "E", "area_percent_of_strongest": null, "kinetic_energy_and_motion": "N 44%, O 40%; shifts NH₄ groups"}, {"frequency_cm-1": 314, "symmetry": "A1", "area_percent_of_strongest": null, "kinetic_energy_and_motion": "O 99%; turns HO₂ groups"}, {"frequency_cm-1": 348, "symmetry": "E", "area_percent_of_strongest": null, "kinetic_energy_and_motion": "H 93%; turns NH₄ groups"}, {"frequency_cm-1": 363, "symmetry": "E", "area_percent_of_strongest": null, "kinetic_energy_and_motion": "H 89%; turns NH₄ groups"}, {"frequency_cm-1": 398, "symmetry": "E", "area_percent_of_strongest": null, "kinetic_energy_and_motion": "O 67%, P 21%"}, {"frequency_cm-1": 415, "symmetry": "B2", "area_percent_of_strongest": null, "kinetic_energy_and_motion": "O 97%; shifts HO₂ groups"}, {"frequency_cm-1": 478, "symmetry": "A1", "area_percent_of_strongest": null, "kinetic_energy_and_motion": "H 91%; turns NH₄ groups"}, {"frequency_cm-1": 488, "symmetry": "B1", "area_percent_of_strongest": null, "kinetic_energy_and_motion": "O 82%, P 16%; shifts HO₂ groups"}, {"frequency_cm-1": 548, "symmetry": "A1", "area_percent_of_strongest": null, "kinetic_energy_and_motion": "O 90%"}, {"frequency_cm-1": 551, "symmetry": "B2", "area_percent_of_strongest": null, "kinetic_energy_and_motion": "O 86%"}, {"frequency_cm-1": 564, "symmetry": "E", "area_percent_of_strongest": null, "kinetic_energy_and_motion": "O 73%, P 23%"}, {"frequency_cm-1": 688, "symmetry": "B1", "area_percent_of_strongest": null, "kinetic_energy_and_motion": "O 79%, P 20%; stretches O–H symmetrically"}, {"frequency_cm-1": 696, "symmetry": "E", "area_percent_of_strongest": null, "kinetic_energy_and_motion": "O 85%"}, {"frequency_cm-1": 985, "symmetry": "A1", "area_percent_of_strongest": null, "kinetic_energy_and_motion": "O 99%; stretches P–O"}, {"frequency_cm-1": 1070, "symmetry": "B1", "area_percent_of_strongest": null, "kinetic_energy_and_motion": "O 65%, P 32%; stretches P–O"}, {"frequency_cm-1": 1101, "symmetry": "E", "area_percent_of_strongest": null, "kinetic_energy_and_motion": "O 60%, P 36%; stretches P–O"}, {"frequency_cm-1": 1183, "symmetry": "E", "area_percent_of_strongest": null, "kinetic_energy_and_motion": "P 37%, O 34%, H 29%; stretches P–O"}, {"frequency_cm-1": 1186, "symmetry": "B2", "area_percent_of_strongest": null, "kinetic_energy_and_motion": "P 38%, H 35%, O 27%; stretches P–O"}, {"frequency_cm-1": 1277, "symmetry": "B2", "area_percent_of_strongest": null, "kinetic_energy_and_motion": "H 88%; bends HO₂ groups"}, {"frequency_cm-1": 1282, "symmetry": "E", "area_percent_of_strongest": null, "kinetic_energy_and_motion": "H 94%; bends HO₂ groups"}, {"frequency_cm-1": 1376, "symmetry": "B1", "area_percent_of_strongest": null, "kinetic_energy_and_motion": "H 97%; bends HO₂ groups"}, {"frequency_cm-1": 1378, "symmetry": "A1", "area_percent_of_strongest": null, "kinetic_energy_and_motion": "H 97%; bends HO₂ groups"}, {"frequency_cm-1": 1392, "symmetry": "E", "area_percent_of_strongest": null, "kinetic_energy_and_motion": "H 90%; bends HO₂ groups"}, {"frequency_cm-1": 1418, "symmetry": "B2", "area_percent_of_strongest": null, "kinetic_energy_and_motion": "H 87%; bends NH₄ groups"}, {"frequency_cm-1": 1457, "symmetry": "B1", "area_percent_of_strongest": null, "kinetic_energy_and_motion": "H 86%; bends NH₄ groups"}, {"frequency_cm-1": 1499, "symmetry": "E", "area_percent_of_strongest": null, "kinetic_energy_and_motion": "H 87%; bends NH₄ groups"}, {"frequency_cm-1": 1535, "symmetry": "E", "area_percent_of_strongest": null, "kinetic_energy_and_motion": "H 88%; bends NH₄ groups"}, {"frequency_cm-1": 1694, "symmetry": "A1", "area_percent_of_strongest": null, "kinetic_energy_and_motion": "H 100%; bends NH₄ groups"}, {"frequency_cm-1": 1767, "symmetry": "B2", "area_percent_of_strongest": null, "kinetic_energy_and_motion": "H 100%; bends NH₄ groups"}, {"frequency_cm-1": 1797, "symmetry": "B1", "area_percent_of_strongest": null, "kinetic_energy_and_motion": "H 100%; bends NH₄ groups"}, {"frequency_cm-1": 3250, "symmetry": "A1", "area_percent_of_strongest": null, "kinetic_energy_and_motion": "H 100%; stretches N–H symmetrically"}, {"frequency_cm-1": 3281, "symmetry": "B1", "area_percent_of_strongest": null, "kinetic_energy_and_motion": "H 91%; stretches N–H antisymmetrically"}, {"frequency_cm-1": 3286, "symmetry": "B2", "area_percent_of_strongest": null, "kinetic_energy_and_motion": "H 91%; stretches N–H antisymmetrically"}, {"frequency_cm-1": 3290, "symmetry": "E", "area_percent_of_strongest": null, "kinetic_energy_and_motion": "H 91%; stretches N–H antisymmetrically"}, {"frequency_cm-1": 3294, "symmetry": "E", "area_percent_of_strongest": null, "kinetic_energy_and_motion": "H 91%; stretches N–H antisymmetrically"}], "optical_modes_by_where_symmetry_allows_them": {"Raman": "7A1 + 9B1", "Raman and infrared": "9B2 + 18E", "neither Raman nor infrared": "8A2"}, "mean_electronic_permittivity": 2.32}, "ground_state": {"method": "r²SCAN", "program": "dft", "energy_above_hull_meV_per_atom": 6, "magnetic_order": "none"}, "notes_on_the_results": {"notes": ["By the unsettled areas, the line of largest area above 50 cm⁻¹, at 3250 cm⁻¹ and of symmetry A1, has an efficiency of 60.1 × 10⁻⁹ per cm and steradian, and 24% of the area of all the transverse lines above 50 cm⁻¹. Together, they have 246 × 10⁻⁹ per cm and steradian.", "No strongest line or area counts as a value, since the structure is unstable as calculated.", "In the vibration at 3250 cm⁻¹, with the largest move of an atom taken as 0.1 Å, the first-order changes of length include +0.10 Å for N–H (1.03 Å long).", "For the three strongest lines by the unsettled areas, the sites with at least 15% of the kinetic energy are: H2 (100%) in the A1 line at 3250 cm⁻¹; H2 (91%) in the B1 line at 3281 cm⁻¹; O (90%) in the A1 line at 548 cm⁻¹. An element's sites are numbered in the structure's order.", "An imaginary frequency means that in r²SCAN the crystal would distort along that vibration. Moving the atoms along the vibration at 744i cm⁻¹ would lower the space group to Fdd2.", "Polar modes are given at their transverse frequencies, with only the Raman area that is scattered within about 15 cm⁻¹ of those. Their longitudinal and oblique waves scatter at other frequencies, up to 3343 cm⁻¹, and are left out of the lines, the total and the shares.", "The remaining notes are on the crystal's structure and ground state.", "The crystal lies 6 meV per atom above another structure of this formula, one from the Materials Project in space group Fdd2, made of separate H₂PO₄ and NH₄ groups."]}, "run_times": {"this_property": ["r²SCAN DFPT Γ-point phonons, permittivity and Born charges with their ground state (24 atoms, 45 k-points, further k-points of its own for the field's response): 28 s on 16 vCPUs (AMD EPYC).", "r²SCAN DFPT Raman tensors and χ⁽²⁾ with their ground state (24 atoms, 3×3×3 k-mesh, further k-points of its own for the field's response): 25 s on 16 vCPUs (AMD EPYC).", "Together these used 14 vCPU-minutes."]}}